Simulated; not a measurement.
{"formula": "NbO(PO4)", "space_group": "Cc", "property": "effective masses", "method": {"name": "r²SCAN without spin–orbit coupling or phonons, as the bare bands' conductivity masses, averaged over each edge's carriers at 300 K", "program": "The DFT code and BoltzTraP2 26.3.1", "known_error": "We have no test on bands as narrow as its holes', whose masses depend strongly on the functional, and whose real carriers often hop as small polarons, while in our tests the electrons' masses of 12 semiconductors were 8% off HSE06's."}, "notes": ["A carrier's mass is the harmonic mean over directions.", "The distance to the next band is the least at one k-point, among the states within 0.1 eV of the edge.", "Coordinates of k are in the reciprocal axes of the conventional cell.", "The remaining notes are on the crystal's structure and ground state.", "In a wide-gap oxide of Ti, V, Nb, Ta, Mo or W, the gap in r²SCAN is typically 0 to 15% below the measured edge of absorption, by our tests."], "values": {"electron_mass_mₑ": 2.1, "electron_masses_by_direction_mₑ": {"along b": 1.4, "at 13° from a": 2.1, "at 13° from the normal to the ab plane": 4.6}, "electron_density_of_states_mass_mₑ": 2.2, "effective_density_of_conduction_states_at_300_K_per_cm3": 8e+19, "conduction_bottom_at": "Γ", "distance_to_the_next_conduction_band_eV": 0.21, "hole_mass_mₑ": 3.3, "hole_masses_by_direction_mₑ": {"at 5° from [10−1]": 2.2, "at 5° from [101]": 3.5, "along b": 5.7}, "hole_density_of_states_mass_mₑ": 6.2, "effective_density_of_valence_states_at_300_K_per_cm3": 3.9e+20, "valence_top_at": "zone-boundary point k = (0.5, 0.5, −0.5)", "distance_to_the_next_valence_band_eV": 0.18}, "structure": {"cell": {"a": 7.483, "b": 7.35, "c": 7.514, "beta": 119.33}, "sites": [["Nb", "4a", 0, 0.2383, 0], ["P", "4a", 0.2231, 0.3731, 0.7243], ["O", "4a", 0.0584, 0.4967, 0.5609], ["O", "4a", 0.1264, 0.2518, 0.8186], ["O", "4a", 0.225, 0.1735, 0.2256], ["O", "4a", 0.3172, 0.2543, 0.6253], ["O", "4a", 0.3917, 0.4908, 0.8924]], "relaxed_in": "r²SCAN", "starting_structure": "a calculated one from the Open Quantum Materials Database"}, "ground_state": {"method": "r²SCAN", "program": "dft", "energy_above_hull_meV_per_atom": 11, "magnetic_order": "none"}, "notes_on_the_results": {"notes": ["The remaining notes are on the crystal's structure and ground state.", "The crystal lies 11 meV per atom above another structure of this formula, a measured one (COD 8103499) in space group P2_1/c."]}, "run_times": {"this_property": ["r²SCAN single point with band energies, 5 runs (14 atoms, 54 k-points): from 7 s (bands at 88 k-points) to 16 s (bands at 320 k-points) on 16 vCPUs (AMD EPYC), summing to 60 s.", "BoltzTraP2, band interpolation and Boltzmann transport (14 atoms, 8 bands, 604 irreducible k-points): 11 s on 4 vCPUs (Intel Xeon).", "Together these used 17 vCPU-minutes."]}}